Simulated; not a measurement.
{"formula": "RbMgBO3", "space_group": "P2_13", "property": "second-order optical susceptibility", "method": {"name": "r²SCAN perturbation theory to third order, for the electrons at low frequency with the ions held", "program": "The DFT code, with our own scripts for the figures over directions", "known_error": "In our tests on 17 crystals with gaps over 1.5 eV in r²SCAN, a main entry was typically 15% from the one measured with infrared light and at worst 3 times it, in NaNO₂, and small entries were far rougher."}, "notes": ["The response has local fields but no excitons, and keeps r²SCAN's own gap, which is about 5.1 eV on its k-mesh, though a mesh can miss the band edges.", "d is half of χ⁽²⁾, in Voigt's notation with x, y and z along a, b and c. Symmetry, and Kleinman's at low frequency, gives the entries that aren't listed, and all change sign in the inverted crystal.", "A powder's d is Kurtz and Perry's root mean square over orientations, which ignores phase matching. The largest d is a size, without its sign.", "Miller's ratio is the powder's d over the cube of the mean linear susceptibility.", "A direction in square brackets is a lattice vector's.", "The remaining notes are on the crystal's structure and ground state.", "The gap in r²SCAN is typically 20 to 30% too narrow, by our tests."], "structure": {"cell": {"a": 6.936}, "sites": [["Rb", "4a", 0.1079, 0.1079, 0.1079], ["Mg", "4a", 0.39, 0.39, 0.39], ["B", "4a", 0.8531, 0.8531, 0.8531], ["O", "12b", 0.0002, 0.347, 0.7797]], "relaxed_in": "r²SCAN", "starting_structure": "a calculated one from the Materials Project"}, "values": {"powder_d_pm_per_V": 0.23, "largest_d_with_pump_and_harmonic_polarised_alike_pm_per_V": 0.31, "light_polarised_for_that_d": "along [111]", "d_pm_per_V": {"d14": 0.27}, "refractive_index": 1.571, "miller_ratio_pm_per_V": 0.071}, "ground_state": {"method": "r²SCAN", "program": "dft", "energy_above_hull_meV_per_atom": 0, "magnetic_order": "none"}, "run_times": {"this_property": ["r²SCAN DFPT Raman tensors and χ⁽²⁾ with their ground state (24 atoms, 3×3×3 k-mesh, further k-points of its own for the field's response): 34 s on 16 vCPUs (AMD EPYC)."]}}